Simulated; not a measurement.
{"step": "NHN* → NH* + N*", "face": "β-Mo₂N(001)", "about": "Part of a network of reactions for the thermal atomic layer deposition of Mo2N on itself. The slab was cut from the crystal at rev-vdW-DF2's lattice (a = 4.244, c = 7.987 Å), and is 10.3 Å thick, with its lowest 67% of atoms held and Mo and N outermost. In rev-vdW-DF2 it had the lowest surface energy of 12 endings with the film's own formula, of 8 low-index faces that aren't polar, each in its smallest cell. In rev-vdW-DF2's tests of this slab with Cl, CO and an adatom, a finer k-mesh than the energies' moved an energy of adsorption by up to 0.03 eV (1.3%), a wider cell (where the site was the same) by 0.01 eV (0.4%), and more held layers by 0.01 eV (0.6%), where the percentages are of those energies' mean size. In rev-vdW-DF2 3.5% of the bulk crystal's phonon modes are imaginary, down to 125i cm⁻¹, so it may distort, though this slab didn't. By that functional's static energies this ending would take up more N wherever the film is stable, so a lone fragment here binds to a face that would probably be partly covered. Vibrations are taken on a rigid slab, so by the reduced mass the stretch of a bond to one of its N, other than H's, can be a quarter or more too low. The film is taken to be this form of the crystal, though it may grow in another, or be amorphous.", "method": "Plane-wave PAW DFT in our DFT code. rev-vdW-DF2 made the structures and vibrations, from starts that learned potentials proposed, and r²SCAN+rVV10, optB88-vdW and RPBE are single points on those structures. optB88-vdW is close kin to rev-vdW-DF2, so their agreement shows little, and RPBE has no dispersion, so it binds large fragments too weakly. A star marks what is adsorbed. Each fragment is alone in its cell on a clean face, where a film that grows is crowded and rough. Energies are electronic, with no zero-point energy unless they say so. The slab is Mo72N36, with its lowest 72 atoms held, in a cell of 1.08 nm² by 25 Å, with a dipole correction. Its k-mesh is 2×2 shifted for structures and 3×3 shifted for energies, which are extrapolated from a Gaussian smearing of 0.2 eV. Each energy had a search for lower electronic states. rev-vdW-DF2's also tested for a magnet, and the other methods have spin only where it found one. Wavenumbers are with the slab held still, so by the reduced mass the stretch of a bond to one of its atoms is too low, by up to about half where that atom is much the lighter. Reactants and products are each at their lowest found, and apart, from runs that aren't among those timed here. Atoms count as bonded within 1.22 times the sum of their covalent radii plus 0.1 Å, and hollows of different stacking aren't told apart.", "search": "The learned potential PET-MAD began 18 scans and 40 guesses with the bonds half made, and refined the lowest, which it also tried at 24 other places. Another learned potential climbed from 32 copies of the lowest tops. DFT tried 1 of the lowest paths, and a lower one may exist. Moves between sites and conformers are taken to be faster than the step. One calculator jumped between all these structures, which is the likely cause of any warning on its trajectory's energy.", "known_errors": ["Against 15 barriers of small molecules on Ru, Rh, Ir and NiAl, derived from measurements (three are those of functionals that match molecular beams, one of them RPBE), the mean absolute error was 0.41 eV (46% of the mean size) in rev-vdW-DF2, 0.50 (55%) in r²SCAN+rVV10, 0.35 (39%) in optB88-vdW and 0.16 (18%) in RPBE. On average rev-vdW-DF2 put the 7 from the gas 0.56 eV (77%) too low, the 5 splittings on the surface 0.29 eV (31%) too low and the 3 recombinations 0.28 eV (22%) too high. In rev-vdW-DF2, 29 differences between them of over 0.2 eV (0.87 on average) were 58% off, and 86% had the right sign. So rev-vdW-DF2 missed our pass mark (0.2 eV and 25%, with differences under 50% off and 85% right in sign). RPBE met it. Trends between faces are barely tested. No measured case had a halogen, a precursor or a large ligand, or was on Mo or a silicide.", "A random 162 steps were searched again on PET-MAD alone, about three times as hard and from another seed. In rev-vdW-DF2 its top was over 0.1 eV lower (about 14% of a typical barrier) in 24, and that much higher in 11. Only 10 of the lower ones were converged saddles that lead to the products, and those were at most 0.5 eV lower.", "As a test of the program alone, VASP made r²SCAN+rVV10 single points on the same structures for 1099 steps of smaller fragments without spin. Its barriers differed from our DFT code's by a mean 0.004 eV (0.6% of their mean size), and by at most 0.03."], "outcome": "The top is a saddle that was converged on DFT's forces, with a negative curvature along its mode. DFT relaxations from its two sides gave the structures before and after it. Those could stop at 0.05 eV/Å, so either may be a shelf and no true minimum.", "top_above_the_reactants_eV": {"rev-vdW-DF2": 1.04, "r²SCAN+rVV10": 1.09, "optB88-vdW": 0.99, "RPBE": 1.05, "range": "0.10 eV, 10% of their mean size (0.10 eV without RPBE)"}, "reaction_energy_eV": {"rev-vdW-DF2": -1.35, "r²SCAN+rVV10": -1.29, "optB88-vdW": -1.37, "RPBE": -1.26, "range": "0.11 eV, 8% of their mean size (0.08 eV without RPBE)", "signs": "agree"}, "rates": {"about": "By transition-state theory, at kT/h over the highest in free energy of the top and the two sides, with no tunnelling, diffusion or count of equivalent paths. Where two fragments meet, a constant is per site, and is to be multiplied by both coverages. The adsorbate's atoms vibrate harmonically on a rigid slab, with imaginary modes and those under 50 cm⁻¹ raised to that, which understates the entropy of what is loosely bound.", "°C": [200, 300, 400], "forward": {"rev-vdW-DF2_zero_point_change_to_the_top_eV": -0.08, "rev-vdW-DF2_prefactor_over_the_top_at_300_°C_per_s": "1.4e+13", "log10_rate_constant_per_s": {"rev-vdW-DF2": [2.9, 4.7, 6.1], "r²SCAN+rVV10": [2.3, 4.3, 5.7], "optB88-vdW": [3.4, 5.2, 6.4], "RPBE": [2.8, 4.7, 6.0], "range": [1.1, 0.9, 0.7], "range_without_RPBE": [1.1, 0.9, 0.7]}}, "backward": {"rev-vdW-DF2_zero_point_change_to_the_top_eV": -0.01, "rev-vdW-DF2_prefactor_over_the_top_at_300_°C_per_s": "5.5e+12", "log10_rate_constant_per_s": {"rev-vdW-DF2": [-12.6, -8.2, -5.0], "r²SCAN+rVV10": [-12.6, -8.1, -5.0], "optB88-vdW": [-12.3, -7.9, -4.8], "RPBE": [-11.7, -7.4, -4.4], "range": [0.9, 0.8, 0.6], "range_without_RPBE": [0.3, 0.3, 0.2]}}}, "in_rev-vdW-DF2": {"apart": {"NHN*": "N to 2 Mo (×2)", "NH*": "N to 4 Mo", "N*": "N to 4 Mo"}, "along_the_path": {"before": {"eV_against_the_top_on_the_structures_mesh": -1.05, "parting_N1–N2_Å": 1.41, "bonded": "N to 2 Mo (×2)"}, "top": {"eV_against_the_top_on_the_structures_mesh": 0.0, "parting_N1–N2_Å": 2.03, "bonded": "N to 2 Mo (×2)"}, "after": {"eV_against_the_top_on_the_structures_mesh": -0.38, "parting_N1–N2_Å": 2.51, "bonded": "N to 2 Mo (×2)"}}, "at_the_top": {"bonds_to_the_slab_Å": {"N1–Mo(s)": [1.87, 2.04], "N2–Mo(s)": [2.03, 2.09]}, "own_bonds_Å": {"N2–H3": 1.02}, "bader_charge_e": -1.5, "bader_charges_e": {"N1": -0.88, "N2": -1.01, "H3": 0.4}, "work_function_eV": {"clean": 4.15, "with_it": 4.22}, "d_band_centre_of_the_bonded_atoms_when_clean_eV": -0.3, "largest_move_of_a_slab_atom_Å": 0.24, "wavenumbers_cm-1": "508i 263 330 389 495 538 647 686 3409", "structure_Å": "N1 0.00 0.00 1.07; N2 -2.02 -0.13 1.24; H3 -1.79 -0.16 2.24; Mo(s) 0.48 1.30 -0.18; Mo(s) 0.42 -1.53 -0.21; Mo(s) -2.47 -1.47 -0.22; Mo(s) -2.45 1.32 -0.20"}}, "run_times": ["a search for a fragment's poses with the learned potential PET-MAD (111 atoms): 194 s on 16 vCPUs (AMD EPYC).", "a search for a step's saddles with the learned potential PET-MAD (111 atoms): 985 s on 16 vCPUs (Intel Xeon).", "rev-vdW-DF2 search for a saddle and its ends in our DFT code, with the learned potential PET-MAD choosing the steps (111 atoms): 712 s on 16 vCPUs (Intel Xeon).", "rev-vdW-DF2 relaxation of a slab in our DFT code (108 atoms): 56 s on 16 vCPUs (AMD EPYC).", "rev-vdW-DF2 single point on a slab in our DFT code, with a search for lower electronic states, 3 runs (108 to 111 atoms): 35 to 1,261 s each on 16 vCPUs (AMD EPYC, Intel Xeon).", "r²SCAN+rVV10 single point on a slab in our DFT code, with a search for lower electronic states, 2 runs (108 to 111 atoms): 258 to 332 s each on 16 vCPUs (AMD EPYC, Intel Xeon).", "optB88-vdW single point on a slab in our DFT code, with a search for lower electronic states, 2 runs (108 to 111 atoms): 98 to 247 s each on 16 vCPUs (Intel Xeon).", "RPBE single point on a slab in our DFT code, with a search for lower electronic states, 2 runs (108 to 111 atoms): 180 to 199 s each on 16 vCPUs (Intel Xeon).", "searches for saddles and their ends with a learned potential, and not DFT (111 atoms): 34 s on one shared H100.", "rev-vdW-DF2 force constants of an adsorbate by finite differences in our DFT code (111 atoms): 337 s on 16 vCPUs (AMD EPYC)."]}